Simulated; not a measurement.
{"formula": "AgRhO2", "space_group": "R-3m", "property": "point defect", "of": {"defect": "S on O's site"}, "method": {"name": "HSE06 supercell at one k-point, with the atoms held where r²SCAN left them after a search in PBEsol, and corrected for its size", "program": "VASP 6.6.1, with our DFT code for the band gap and the permittivities, and pydefect 0.10.1 for the correction", "known_error": "This sort of defect wasn't checked systematically, but donors' levels deeper than 0.1 eV were 0.3 eV from measured ones on average, and anion vacancies' 0.5 eV."}, "notes": ["Charges from +2 to −2 were calculated, in a supercell of 72 atoms whose images lie 9.9 Å apart. There, at one mean-value k-point, away from Γ, VASP relaxed 15 defect structures with PBEsol, and then, with r²SCAN, the best at each charge that the defect held. A relaxation stops, often at its first step in the second functional, once it is predicted to gain under 4 meV more in the first or 8 meV in the second, and that gain is counted. One that runs out of steps may have up to 50 meV left. The size correction (after Kumagai and Oba) uses a static permittivity of 11.8 to 12.4 by axis.", "VASP then ran HSE06 on one of the defect's structures and on the perfect cell, with the atoms held. Those are the states that were stable in r²SCAN or might become so, and the hybrid hasn't tested any other charge. The valence-band top is the perfect cell's highest level, moved by r²SCAN's step from its k-point to the true top, and the gap of 2.1 eV is HSE06's by our DFT code.", "An electron that might trap itself beside it wasn't sought. Only the nearest neighbours are listed, so longer bonds may be left out.", "The remaining notes are on the crystal's structure and ground state.", "r²SCAN puts Cu's and Ag's filled d levels too high, so such a compound's gap is typically 0.8 to 1.5 eV too narrow, and can close."], "values": {"host_band_gap_eV": 2.11, "stable_charges": [0], "transition_levels": []}, "structure": {"cell": {"a": 3.075, "c": 18.684}, "sites": [["Ag", "3a", 0, 0, 0], ["Rh", "3b", 0, 0, 0.5], ["O", "6c", 0, 0, 0.1126]], "relaxed_in": "r²SCAN", "starting_structure": "a calculated one from the Materials Project"}, "ground_state": {"method": "r²SCAN", "program": "our DFT code", "energy_above_hull_meV_per_atom": 0, "magnetic_order": "none"}, "notes_on_the_results": {"notes": ["The defect is neutral at every Fermi level, with no level found in the gap. No positive state was found to be stable in the gap. No negative state was found to be stable in the gap.", "Counting from the valence-band top, the study from r²SCAN's energies, in the same gap, has no level in the gap.", "At a charge of 0, it has 3 Rh at 2.19 Å and 1 Ag at 2.23 Å, where O had 3 Rh at 2.04 Å and 1 Ag at 2.10 Å."]}, "run_times": {"this_property": ["Our DFT code, r²SCAN single point (4 atoms, 256 k-points): 4 s on 4 vCPUs (AMD EPYC).", "Our DFT code, HSE06 single point with band energies (4 atoms, 432 k-points, bands at 4 k-points): 52 s on 16 vCPUs (AMD EPYC).", "Our DFT code, r²SCAN single point with band energies (4 atoms, 432 k-points, bands at 4 k-points): 4 s on 4 vCPUs (AMD EPYC).", "Our DFT code, r²SCAN DFPT Γ-point phonons, permittivity and Born charges with their ground state (4 atoms, 400 k-points, further k-points of its own for the field's response): 33 s on 4 vCPUs (Intel Xeon).", "pydefect, finite-size charge corrections, 12 runs: 2 to 3 s each on 4 vCPUs, summing to 33 s.", "Its runs, timed or not, include those on the perfect crystal, and the semilocal search for the defect's structures."]}}